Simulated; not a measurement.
{"formula": "YRh6In5", "space_group": "Cmmm", "property": "Bader charges", "method": {"name": "r²SCAN, with Bader's analysis of the density", "program": "our DFT code", "known_error": "In our tests on over 100 crystals, our DFT code's and VASP's mean charges of an element differed by 0.01 e in the median, and by about 0.3 e at most, in perchlorates, where our DFT code's match a calculation with all the electrons."}, "notes": ["Sites are numbered by element in the order of the structure's list, and are given only where an element's atoms differ by 0.05 e or more.", "A Bader charge is not an oxidation state: in a salt it's usually smaller, and in an alloy it also counts how the atoms share the space.", "Our own script averages the atoms' charges, and gives any maximum of the density on a bond between two like atoms of a non-metal or metalloid to those atoms.", "Electrons between the atoms, as in an electride, count as an atom's unless the density has a maximum there."], "structure": {"cell": {"a": 4.516, "b": 13.557, "c": 6.64}, "sites": [["Y", "2a", 0, 0, 0], ["Rh", "4l", 0, 0.5, 0.2618], ["Rh", "8n", 0, 0.1701, 0.2553], ["In", "2d", 0, 0, 0.5], ["In", "4i", 0, 0.3335, 0], ["In", "4j", 0, 0.334, 0.5]], "relaxed_in": "r²SCAN", "starting_structure": "a calculated one from the Alexandria database"}, "values": {"mean_charges_e": {"Y": 1.65, "Rh": -0.78, "In": 0.6}, "charges_of_unlike_sites_e": {"Rh1": -0.84, "Rh2": -0.75, "In1": 0.6, "In2": 0.53, "In3": 0.68}, "mean_basin_volumes_Å3": {"Y": 13.1, "Rh": 18.8, "In": 15.5}}, "ground_state": {"method": "r²SCAN", "program": "our DFT code", "energy_above_hull_meV_per_atom": 3, "magnetic_order": "none"}, "run_times": {"this_property": ["Our DFT code, r²SCAN single point with Bader charges (12 atoms, 432 k-points): 43 s on 4 vCPUs (AMD EPYC)."]}}